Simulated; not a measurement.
{"formula": "Rb2VOF5", "space_group": "I4mm", "property": "elastic stiffness", "method": {"name": "r²SCAN, from the stresses under strains of about 1% with the atoms relaxed, at 0 K", "program": "dft", "known_error": "In our tests of r²SCAN on semiconductors and insulators without moments, the bulk modulus was typically 6% from the measured one (167 crystals), and the shear modulus 4%, mostly too high (57)."}, "notes": ["The constants are the independent ones, in Voigt's notation, with x along a and y in the plane of a and b.", "The first three moduli are a polycrystal's, as Hill's means of Reuss's and Voigt's bounds, and they give the sound speeds and the Debye temperature. The hydrostatic bulk modulus is a single crystal's, in the limit of zero pressure. The minimum conductivity is Cahill's estimate of what vibrations alone would carry in the same solid fully disordered, at high temperature, and isn't the crystal's.", "An elastically stable crystal can still have unstable vibrations.", "The remaining notes are on the crystal's structure and ground state.", "In a chromate or an alkali metal's vanadate, the gap in r²SCAN can be too wide, as four were by 15 to 23% in our tests."], "values": {"bulk_modulus_GPa": 20.0, "shear_modulus_GPa": 8.1, "young_modulus_GPa": 21.4, "poisson_ratio": 0.32, "elastically_stable": true, "elastic_constants_GPa": {"C11": 32.5, "C12": 13.8, "C13": 14.8, "C33": 28.5, "C44": 8.5, "C66": 7.1}, "density_g_per_cm3": 3.56, "hydrostatic_bulk_modulus_GPa": 20.0, "bulk_modulus_bounds_GPa": [20.0, 20.0], "shear_modulus_bounds_GPa": [8.1, 8.2], "universal_anisotropy_index": 0.06, "bulk_over_shear_modulus": 2.47, "young_moduli_along_x_y_z_GPa": [23.3, 23.3, 19.0], "linear_compressibilities_along_x_y_z_per_TPa": [15.5, 15.5, 18.9], "longitudinal_sound_speed_km_per_s": 2.94, "transverse_sound_speed_km_per_s": 1.51, "mean_sound_speed_km_per_s": 1.69, "debye_temperature_K": 195, "minimum_lattice_thermal_conductivity_W_per_m_K": 0.5}, "structure": {"cell": {"a": 5.95, "c": 8.766}, "sites": [["Rb", "4b", 0, 0.5, 0], ["V", "2a", 0, 0, 0.2395], ["O", "2a", 0, 0, 0.0555], ["F", "2a", 0, 0, 0.4647], ["F", "8c", 0.2171, 0.2171, 0.2604]], "relaxed_in": "r²SCAN", "starting_structure": "a calculated one from the Alexandria database"}, "ground_state": {"method": "r²SCAN", "program": "dft", "energy_above_hull_meV_per_atom": 0, "magnetic_order": "none"}, "run_times": {"this_property": ["r²SCAN relaxation in a fixed cell for the elastic constants, 2 runs (9 atoms, 5×5×5 k-mesh, 5 steps): 12 to 15 s each on 16 vCPUs (Intel Xeon).", "r²SCAN relaxation in a fixed cell for the elastic constants, 3 runs (9 atoms, 5×5×5 k-mesh): from 18 s (2 steps) to 28 s (5 steps) on 4 vCPUs (Intel Xeon), summing to 73 s.", "Together these used 12 vCPU-minutes."]}}